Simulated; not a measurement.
{"formula": "CrCo2Ir", "space_group": "Cmcm", "property": "Mössbauer parameters", "of": {"nucleus": "193Ir"}, "method": {"name": "r²SCAN", "program": "dft", "known_error": "These runs use the DFT code's usual PAW data, as the ground state did."}, "notes": ["The hyperfine field rests on the calculated magnetic order, leaves out its orbital and dipolar parts, which can be as large, and isn't given as a value. It has hardly been tested at this nucleus, and may be several times off.", "Spin–orbit coupling is left out, which can move the gradients at and beside Ir. In our tests it moved some heavy elements' by next to nothing, and Bi's in Bi₂Se₃ by over half.", "The gradients are those of the magnetic state, whose order, uneven filling of the orbitals or slight distortion can give a site a gradient or an asymmetry that the structure's symmetry forbids.", "The remaining notes are on the crystal's structure and ground state.", "r²SCAN puts the magnetic metals Cr, Fe and Co too low in energy beside many of their compounds, so one that has been made can seem unstable, most of all where that element is among its competing phases.", "r²SCAN can give a metal moments that are too large, or that the real one lacks, and can choose the wrong order."], "values": {"sites": {"Ir": {"isomer_shift_mm_per_s": 1.37, "quadrupole_splitting_mm_per_s": 1.37, "Vzz_1e21_V_per_m2": 8.86, "asymmetry": 0.06, "Vzz_axis": "along a (towards a neighbouring Cr)", "contact_hyperfine_field_T": null}}}, "structure": {"cell": {"a": 5.167, "b": 9.026, "c": 4.169}, "sites": [["Cr", "4c", 0, 0.1682, 0.25], ["Co", "8g", 0.2483, 0.9219, 0.25], ["Ir", "4c", 0, 0.665, 0.25]], "relaxed_in": "r²SCAN", "starting_structure": "a calculated one from the Open Quantum Materials Database"}, "ground_state": {"method": "r²SCAN", "program": "dft", "energy_above_hull_meV_per_atom": 79, "magnetic_order": "ferrimagnetic"}, "notes_on_the_results": {"notes": ["The parameters are for atoms at rest. Velocities are for the γ ray of 73 keV. The splitting has the sign of eQVzz, for the ground level's tabulated quadrupole moment Q of +751 mb (Stone, IAEA, INDC(NDS)-0833, 2021).", "At Ir the calculation gives a contact hyperfine field of +41.9 T, counted as positive along the crystal's net spin moment.", "By Löwdin's projections in the DFT code, Ir's d orbitals hold 8.04 electrons, and dxy + dx²−y² − (dxz + dyz)/2 − dz² is −0.02, with z along the axis of Vzz. These counts move charge from anions to cations, so they compare only between sites with like neighbours, and to about 0.03 electron. A positive imbalance makes Vzz more positive, but uneven p orbitals, which aren't counted, often outweigh it.", "The isomer shift is against Ir metal, from the density at the nucleus by a straight line that is fitted to the measured shifts of 7 sites. So few sites make the known error itself unsure, and five of them are complex ions, which we calculated in salts of our own choice."]}, "run_times": {"this_property": ["r²SCAN single point with electric field gradients (8 atoms, 4,000 k-points, spin-polarised): 3.0 min on 16 vCPUs (Intel Xeon).", "r²SCAN single point with electric field gradients on a coarser k-mesh as a check (8 atoms, 1,872 k-points, spin-polarised): 1.7 min on 16 vCPUs (Intel Xeon).", "r²SCAN single point (8 atoms, 864 k-points, spin-polarised): 46 s on 16 vCPUs (AMD EPYC).", "Together these used 88 vCPU-minutes."]}}